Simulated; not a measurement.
{"formula": "TaCrB4", "space_group": "P6/mmm", "property": "magnetocrystalline anisotropy and orbital moments", "method": {"name": "r²SCAN with spin–orbit coupling, in the projected form, by second variation, summed by tetrahedra", "program": "dft", "known_error": "On 20 ferromagnetic metals in our tests, given their measured structures and orders, it had the measured easy direction for 16 and the anisotropy constant within a factor of two for 10, but another order can reverse its sign. r²SCAN has no unique form for spins that can tilt. On 60 random magnets with small cells, in the DFT code but with smearing, older PAW data and coarser k-meshes, the spin–orbit part in its multicollinear form, which we trust less, differed from the projected form's by a median of 21%, and had the other sign for 6. In the projected form, second variation came within 10% of self-consistent runs for 56 of the 58 of those that had both."}, "notes": ["With so heavy an element, second variation can be a third off a self-consistent result.", "The anisotropy is for 0 K, and includes the dipolar energy. We haven't tested the orbital moments against measurements.", "The remaining notes are on the crystal's structure and ground state.", "r²SCAN puts the magnetic metals Cr, Fe and Co too low in energy beside many of their compounds, so one that has been made can seem unstable, most of all where that element is among its competing phases.", "r²SCAN can give a metal moments that are too large, or that the real one lacks, and can choose the wrong order."], "values": {"anisotropy_constant_MJ_per_m3": -1.36, "anisotropy_energy_meV_per_magnetic_atom": -0.44, "easy_plane_at_right_angles_to": "c", "direction_is_clear_of_the_k_point_error": true, "orbital_moments_μB": {"spins along c": {"Cr": 0.032}, "spins along a": {"Cr": 0.007}}}, "structure": {"cell": {"a": 3.041, "c": 6.433}, "sites": [["Ta", "1a", 0, 0, 0], ["Cr", "1b", 0, 0, 0.5], ["B", "4h", "1/3", "2/3", 0.2618]], "relaxed_in": "r²SCAN", "starting_structure": "a calculated one from the Materials Project"}, "ground_state": {"method": "r²SCAN", "program": "dft", "energy_above_hull_meV_per_atom": 7, "magnetic_order": "antiferromagnetic"}, "notes_on_the_results": {"notes": ["In the calculated order, spins are parallel out to 6.08 Å, and opposed in all of the Cr–Cr pairs at 6.43 Å and in all at 7.12 Å. The real crystal's pattern can be another.", "Spin–orbit coupling is added to the collinear state by second variation. In r²SCAN the spin moments within atomic spheres are Cr ±2.43 μB.", "The spins lie in the plane at right angles to c. Along c they cost 0.44 meV per magnetic atom more, so K = −1.36 MJ/m³, to within about 0.06 from the k-points and how they are summed.", "In meV per magnetic atom, the energy along a less that along c is made of −0.301 from spin–orbit coupling in second variation with smearing, −0.040 from removing the smearing and −0.098 from the dipolar fields between the atoms (without a sample's shape). Half the change in each element's spin–orbit energy is Ta −0.063, Cr −0.189, B +0.000. That splits what two elements cause together equally between them, and would add up to the first part if second order were exact.", "Orbital moments are means over a site's atoms, projected on orthogonalised (Löwdin) atomic orbitals, in second variation, and positive where parallel to the atom's spin.", "The dipolar part is summed over the spin density of the run without spin–orbit coupling. It leaves out each atom's field on itself, taking an atom to be all the points that lie nearest to it. With touching spheres as the atoms, it would be −0.099 meV per magnetic atom, in place of −0.098.", "In its projected form, r²SCAN sees the spin density only along the direction that is being tested, so a tilt of the spins away from that direction has no exchange field.", "The finest k-mesh has 11,664 points. The directions' energies are summed on it by tetrahedra, which have no smearing but converge more slowly with the k-mesh. The density, the spin and orbital moments and the elements' shares have a Gaussian smearing of 0.1 eV. The PAW data and the cutoff, of 528 eV, are the defaults of the DFT code."]}, "run_times": {"this_property": ["r²SCAN single point (12 atoms, 432 k-points, spin-polarised): 22 s on 4 vCPUs (Intel Xeon).", "NumPy and SciPy, dipolar sum over the spin density: 8 s on 4 vCPUs (Intel Xeon).", "r²SCAN single point with force-theorem magnetic anisotropy, continued from the converged state, 2 runs (12 atoms, 432 k-points, spin-polarised): 3.1 min (3,456-point k-mesh for the non-self-consistent bands) and 5.5 min (11,664-point k-mesh for the non-self-consistent bands) on 4 vCPUs (Intel Xeon).", "Together these used 36 vCPU-minutes."]}}